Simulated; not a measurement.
{"material": "amorphous SiO₂/largely crystalline HfO₂ with an oxide layer of 50% Mg and 50% Tm, at 3.6×10¹⁴ cations/cm²", "family": "thinner and thicker dipole layers between amorphous silica and largely crystalline hafnia", "design": {"dopant": "Mg", "codopant": "Tm", "share": 50, "cations": 4}, "added_cations_1e14_per_cm2": {"Mg": 1.81, "Tm": 1.81}, "method": "Learned potentials made this structure. NEP89 quenched the two films, and PET-MAD relaxed them, and then, with every mass set to 25 u, melted the middle of the stack at 5000 K, held it at 3200 K for 4.5 ps, cooled it to 1400 K in 9 ps and then to 100 K, and relaxed it. r²SCAN in our DFT code at 500 eV (PAW, Γ point, dipole correction) then relaxed it for up to 12 steps, towards 0.12 eV/Å. Atoms tagged 0 stayed where the potentials put them, and those tagged 2 moved as one body. The undoped stacks' and crystalline oxides' values were calculated beforehand in our DFT code, with the same PAW files. A threshold shift is the vacuum step of a blank, which is the same stack with a layer of HfO₂, less this stack's. The learned potential is poor for open 4f shells, so it melted Lu in place of Tm, and only the DFT relaxation tells the two apart. There Tm is trivalent, with its 4f electrons held in the core, so their levels are left out of the gap. The blank's layer has as many cations as this one. What HSE06 adds to the blank is taken from a blank with eight. No cell was tested for whether bonds still join the silica to the hafnia.", "check_against_measurements": "At this dose the method failed its check. With La, Al and Y, mean shifts from the blank were 0.165 V off, where predicting no shift gives 0.166, though the three came out in the measured order. From the stack with no layer, which wasn't the check's zero, they were 0.05 V off. The measured values were interpolated or scaled from other doses, and the other elements and quantities are unchecked at this one. Measured with Mg alone, in other stacks: −0.2 V (Ritzenthaler et al., ICICDT 2015) and −0.5 V (Sato et al., VLSI Symposium 2008), both at unknown doses. No measured shift was compared for Tm.", "limits": "There is no silicon channel, gate metal or fixed charge, and the layer was put at the interface by hand. The potentials have no explicit long-range electrostatics. PET-MAD's energies favour large dipoles more than r²SCAN's do, so it probably exaggerates differences between layers. The slab's free faces can set its gap. The melt's height is fixed by an assumed volume for each oxide, which the added thickness mostly repeats.", "note": "This is one small glass. Its step scatters from glass to glass by 0.6 to 1.2 V, depending on the layer, so only the mean of many is a prediction. A state's shares are as our DFT code divides it among the atoms, and another division would give other shares.", "caution": "Some of these results are doubtful; see the notes after them.", "zero_of_the_shifts": "The blank only adds HfO₂ to HfO₂, which should shift nothing, yet its vacuum step lies 0.21 ± 0.05 V from that of the stack with no layer, for an unknown cause. So the zero of these shifts is unsure by about that much, and those from the blank were mostly more negative than the measured ones.", "threshold_shift_of_all_cells_V": {"mean": -0.26, "standard_error": 0.084, "cells": 127, "mean_from_the_stack_with_no_layer": -0.047}, "r2SCAN": {"vacuum_step_hafnia_less_silica_eV": -1.33, "slab_gap_eV": 3.561, "highest_filled_state_shares": {"O": 0.95, "Si": 0.01, "Hf": 0.04, "Tm": 0.01, "Mg": 0.0}, "lowest_empty_state_shares": {"O": 0.38, "Si": 0.0, "Hf": 0.61, "Tm": 0.0, "Mg": 0.0}, "threshold_shift_V": 0.058, "largest_force_left_eV_per_angstrom": 0.089, "dopants": {"Mg": {"effective_coordination_number": 5.18, "oxygen_bond_angstrom": 2.072, "share_of_its_oxygens_on_Si": 0.64, "share_of_its_oxygens_on_Hf": 0.73}, "Tm": {"effective_coordination_number": 4.62, "oxygen_bond_angstrom": 2.189, "share_of_its_oxygens_on_Si": 0.55, "share_of_its_oxygens_on_Hf": 0.64}}, "Si_O_Si_bridges": 41, "oxygens_on_one_Si": 14, "O_O_bonds": 0}, "structure_from_the_learned_potentials": {"cell_angstrom": [10.5, 10.5, 28.0], "elements": "O Si O O O Si Si Si Si O O Si O O O O Si O O O O O O Si O Si O O O O O Si O O O O Si O O Si O O Si O Si Si O O O Si Si Si Si O Si Si O Si O O O Si Si O O O O O O O O O O Hf O O O Hf Hf Hf O O O Hf O O O O Hf Hf Hf Hf O Hf Hf O O O O O Hf Hf O O O Hf Hf Hf O O O O O O O Hf O O O O O O O Hf O O Hf Hf Hf O O Hf O O O O Hf O O O O O O Hf Tm Tm Mg O O O Mg O O", "tags": "100111011111110000011000110101110111101010111000010100011101000001110001222211122121211111112122112221212221222211121112211212122111221122112212111111111", "positions_angstrom": [[0.88, 8.75, 10.392], [4.524, 10.298, 6.05], [1.972, 4.996, 6.596], [2.998, 10.27, 9.967], [1.34, 3.398, 10.278], [4.503, 2.377, 12.409], [3.104, 3.962, 7.166], [8.632, 6.23, 11.691], [5.77, 10.196, 11.565], [4.86, 8.169, 14.804], [8.809, 7.638, 12.448], [0.006, 0.145, 15.321], [3.938, 3.027, 10.955], [7.313, 2.768, 10.308], [4.598, 0.019, 7.688], [3.506, 0.895, 5.387], [0.924, 6.164, 7.061], [7.426, 4.479, 6.443], [9.435, 8.549, 8.76], [10.131, 4.417, 16.66], [4.631, 0.731, 12.162], [1.912, 10.171, 6.992], [0.801, 6.593, 8.63], [9.848, 1.529, 6.394], [2.134, 9.391, 12.513], [5.406, 7.603, 13.35], [3.828, 8.836, 5.826], [5.748, 3.146, 13.034], [4.62, 3.964, 6.499], [1.163, 0.925, 11.271], [1.392, 6.45, 12.779], [0.009, 7.653, 9.585], [3.237, 8.404, 8.344], [1.633, 3.988, 15.122], [9.356, 5.08, 12.56], [0.796, 3.443, 12.716], [1.829, 9.952, 11.049], [7.57, 10.186, 7.643], [4.312, 3.619, 15.616], [2.565, 8.672, 6.87], [9.478, 2.215, 11.466], [9.697, 3.078, 6.801], [3.055, 3.7, 14.505], [7.112, 0.597, 11.699], [2.957, 6.069, 12.547], [2.15, 1.126, 6.27], [9.974, 0.565, 7.707], [9.91, 5.659, 6.677], [6.497, 2.114, 7.03], [2.918, 4.01, 10.167], [7.138, 0.727, 6.46], [8.158, 1.506, 10.872], [8.919, 4.444, 7.149], [8.658, 4.427, 8.768], [4.135, 9.626, 8.973], [7.343, 4.272, 9.708], [5.407, 9.616, 10.04], [0.593, 2.401, 11.51], [6.092, 4.233, 8.645], [9.949, 9.652, 14.178], [2.488, 2.455, 7.166], [8.942, 10.105, 8.526], [6.124, 3.7, 7.102], [1.508, 7.546, 6.387], [8.492, 1.073, 5.615], [7.424, 5.508, 10.79], [8.744, 0.364, 9.894], [9.863, 6.476, 10.526], [3.309, 4.565, 8.631], [6.03, 0.002, 5.514], [0.724, 1.404, 5.537], [2.743, 5.385, 11.042], [3.474, 2.781, 20.795], [5.224, 3.897, 21.076], [10.477, 5.307, 20.595], [5.217, 5.268, 22.545], [3.533, 4.996, 13.6], [6.991, 10.185, 18.421], [6.932, 5.252, 18.252], [6.977, 1.314, 22.186], [6.974, 0.058, 20.604], [8.341, 1.112, 18.059], [1.723, 0.018, 22.558], [4.986, 2.685, 17.251], [6.971, 8.031, 20.787], [5.166, 9.332, 19.007], [9.554, 1.419, 15.506], [9.972, 6.503, 14.88], [1.743, 8.323, 16.956], [3.62, 0.063, 18.396], [10.309, 5.311, 18.39], [0.025, 7.856, 13.616], [3.462, 5.308, 20.595], [8.954, 2.759, 16.878], [8.728, 3.896, 21.079], [8.721, 5.271, 22.546], [1.694, 8.203, 14.996], [5.009, 4.022, 18.81], [8.729, 0.018, 22.556], [5.224, 0.019, 22.559], [5.222, 9.149, 21.086], [3.549, 5.481, 18.581], [3.471, 0.057, 20.602], [5.335, 6.583, 18.651], [10.476, 2.781, 20.797], [3.468, 6.559, 22.18], [1.724, 3.898, 21.083], [10.277, 0.327, 18.507], [10.476, 0.059, 20.598], [10.47, 8.033, 20.79], [5.228, 2.461, 22.606], [1.716, 7.712, 22.61], [8.702, 4.008, 18.932], [8.801, 9.281, 18.998], [3.565, 9.411, 16.736], [3.475, 1.312, 22.186], [3.309, 1.928, 18.0], [0.409, 7.155, 17.814], [6.174, 5.967, 16.368], [1.727, 2.461, 22.613], [5.222, 7.709, 22.608], [1.733, 9.666, 18.756], [3.29, 2.382, 13.538], [6.969, 6.562, 22.175], [8.446, 3.779, 14.911], [6.967, 5.307, 20.591], [5.279, 7.707, 16.825], [8.722, 9.149, 21.082], [10.476, 1.31, 22.186], [10.365, 9.662, 16.756], [1.584, 0.433, 15.237], [10.23, 4.553, 14.482], [6.978, 2.782, 20.792], [8.718, 7.711, 22.607], [7.026, 8.725, 17.039], [1.756, 4.62, 18.88], [1.72, 9.149, 21.083], [3.47, 8.032, 20.796], [5.586, 0.827, 17.462], [3.192, 6.868, 17.214], [1.721, 5.269, 22.557], [8.725, 2.462, 22.613], [0.16, 2.068, 17.932], [10.47, 6.563, 22.18], [3.042, 9.74, 14.368], [6.463, 4.533, 14.546], [9.025, 8.066, 17.376], [6.385, 6.354, 13.468], [8.491, 6.403, 18.148], [4.021, 7.256, 12.499], [0.594, 5.098, 11.471], [5.917, 8.937, 12.553], [6.903, 3.475, 17.036]]}, "structure_after_r2SCAN": {"cell_angstrom": [10.5, 10.5, 28.0], "elements": "O Si O O O Si Si Si Si O O Si O O O O Si O O O O O O Si O Si O O O O O Si O O O O Si O O Si O O Si O Si Si O O O Si Si Si Si O Si Si O Si O O O Si Si O O O O O O O O O O Hf O O O Hf Hf Hf O O O Hf O O O O Hf Hf Hf Hf O Hf Hf O O O O O Hf Hf O O O Hf Hf Hf O O O O O O O Hf O O O O O O O Hf O O Hf Hf Hf O O Hf O O O O Hf O O O O O O Hf Tm Tm Mg O O O Mg O O", "tags": "100111011111110000011000110101110111101010111000010100011101000001110001222211122121211111112122112221212221222211121112211212122111221122112212111111111", "positions_angstrom": [[0.866, 8.747, 10.359], [4.524, 10.298, 6.05], [1.972, 4.996, 6.596], [2.971, 10.314, 9.899], [1.269, 3.347, 10.163], [4.381, 2.352, 12.336], [3.104, 3.962, 7.166], [8.54, 6.249, 11.593], [5.727, 10.197, 11.561], [4.612, 8.115, 14.663], [8.663, 7.667, 12.312], [-0.181, 0.17, 15.088], [3.847, 2.975, 10.879], [7.29, 2.742, 10.275], [4.598, 0.019, 7.688], [3.506, 0.895, 5.387], [0.924, 6.164, 7.061], [7.426, 4.479, 6.443], [9.435, 8.549, 8.76], [9.91, 4.391, 16.482], [4.559, 0.714, 12.131], [1.912, 10.171, 6.992], [0.801, 6.593, 8.63], [9.848, 1.529, 6.394], [2.153, 9.39, 12.413], [5.272, 7.588, 13.244], [3.828, 8.836, 5.826], [5.61, 3.129, 12.958], [4.62, 3.964, 6.499], [1.114, 0.918, 11.225], [1.304, 6.515, 12.617], [-0.004, 7.651, 9.564], [3.237, 8.404, 8.344], [1.472, 4.048, 15.008], [9.283, 5.102, 12.447], [0.747, 3.481, 12.6], [1.809, 9.967, 10.976], [7.57, 10.186, 7.643], [4.081, 3.646, 15.477], [2.565, 8.672, 6.87], [9.432, 2.202, 11.451], [9.697, 3.078, 6.801], [2.864, 3.726, 14.343], [7.065, 0.598, 11.706], [2.857, 6.097, 12.397], [2.15, 1.126, 6.27], [9.974, 0.565, 7.707], [9.91, 5.659, 6.677], [6.497, 2.114, 7.03], [2.837, 3.968, 10.105], [7.138, 0.727, 6.46], [8.118, 1.483, 10.867], [8.919, 4.444, 7.149], [8.658, 4.427, 8.768], [4.135, 9.626, 8.973], [7.331, 4.249, 9.69], [5.387, 9.608, 10.04], [0.543, 2.396, 11.431], [6.092, 4.233, 8.645], [9.841, 9.715, 13.883], [2.488, 2.455, 7.166], [8.942, 10.105, 8.526], [6.124, 3.7, 7.102], [1.508, 7.546, 6.387], [8.492, 1.073, 5.615], [7.339, 5.51, 10.73], [8.713, 0.334, 9.905], [9.793, 6.482, 10.455], [3.309, 4.565, 8.631], [6.03, 0.002, 5.514], [0.724, 1.404, 5.537], [2.621, 5.345, 10.946], [3.132, 2.778, 20.55], [4.882, 3.895, 20.831], [10.136, 5.305, 20.349], [4.876, 5.266, 22.3], [3.392, 5.017, 13.469], [6.686, 10.153, 18.173], [6.62, 5.244, 18.05], [6.635, 1.312, 21.94], [6.633, 0.055, 20.358], [8.024, 1.066, 17.74], [1.381, 0.016, 22.312], [4.741, 2.649, 17.05], [6.63, 8.029, 20.541], [4.842, 9.296, 18.755], [9.37, 1.447, 15.262], [9.837, 6.548, 14.725], [1.435, 8.301, 16.752], [3.3, 0.072, 18.175], [9.989, 5.323, 18.185], [-0.087, 7.881, 13.441], [3.121, 5.306, 20.349], [8.69, 2.746, 16.641], [8.386, 3.894, 20.834], [8.379, 5.268, 22.301], [1.513, 8.253, 14.806], [4.735, 3.974, 18.606], [8.388, 0.016, 22.31], [4.883, 0.016, 22.314], [4.88, 9.146, 20.841], [3.223, 5.399, 18.326], [3.13, 0.054, 20.357], [4.981, 6.538, 18.486], [10.135, 2.779, 20.551], [3.126, 6.557, 21.934], [1.383, 3.896, 20.837], [9.956, 0.288, 18.255], [10.134, 0.056, 20.353], [10.129, 8.03, 20.544], [4.886, 2.459, 22.36], [1.375, 7.709, 22.364], [8.374, 4.002, 18.696], [8.483, 9.255, 18.751], [3.292, 9.371, 16.556], [3.134, 1.309, 21.94], [3.036, 1.942, 17.783], [0.081, 7.148, 17.586], [5.846, 5.967, 16.222], [1.385, 2.458, 22.368], [4.881, 7.706, 22.362], [1.416, 9.658, 18.515], [3.134, 2.376, 13.427], [6.628, 6.559, 21.93], [8.266, 3.804, 14.733], [6.625, 5.305, 20.345], [4.931, 7.705, 16.705], [8.381, 9.147, 20.837], [10.135, 1.307, 21.941], [10.088, 9.65, 16.486], [1.398, 0.473, 15.1], [10.07, 4.579, 14.357], [6.637, 2.78, 20.547], [8.376, 7.708, 22.361], [6.707, 8.693, 16.819], [1.425, 4.593, 18.678], [1.379, 9.147, 20.838], [3.128, 8.029, 20.55], [5.269, 0.779, 17.214], [2.863, 6.846, 17.036], [1.379, 5.267, 22.311], [8.384, 2.459, 22.367], [-0.156, 2.045, 17.759], [10.129, 6.56, 21.934], [2.935, 9.808, 14.286], [6.26, 4.531, 14.471], [8.706, 8.042, 17.096], [6.263, 6.358, 13.384], [8.166, 6.402, 17.926], [3.978, 7.222, 12.275], [0.51, 5.091, 11.358], [5.849, 8.945, 12.549], [6.626, 3.479, 16.773]]}, "notes_on_the_results": {"known_limit": "Where our DFT code holds a lanthanide's 4f shell in the core, it uses pslibrary's PAW files with an added f projector. That projector was set by agreement with VASP, so a repeat in VASP isn't wholly independent. "}, "run_times": ["melt and quench of 2 cells with the learned potential PET-MAD, 64 runs (153 atoms): 1,889 to 3,567 s each on 4 vCPUs (AMD EPYC, Intel Xeon).", "r²SCAN relaxation in our DFT code, 128 runs (153 atoms): 100 to 646 s each on 16 vCPUs (AMD EPYC, Intel Xeon).", "HSE06 single point in our DFT code, 4 runs (153 atoms): 414 to 759 s each on 16 vCPUs (AMD EPYC)."]}